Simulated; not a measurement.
{"formula": "Ca2ZnAsP", "space_group": "Cmc2_1", "property": "refractive index and optical absorption", "method": {"name": "r²SCAN by independent particles, moved to HSE06's gap, without excitons, local fields, phonons or spin–orbit coupling", "program": "dft", "known_error": "In our tests on 54 crystals with direct gaps over 1.2 eV, it missed the refractive index measured below the gap by 3% on average, while Abbe numbers were about a quarter too high, and absorption near the edge was often only half the measured."}, "notes": ["The onsets share the error of HSE06's gap. In our tests on 150 semiconductors to which it gave 1 to 4 eV, HSE06 missed the measured gap by 0.3 eV on average, and was up to about 1 eV too narrow in ionic ones.", "The remaining notes are on the crystal's structure and ground state.", "The gap in r²SCAN is typically 20 to 30% too narrow, by our tests."], "caution": "Some of these results are doubtful; see the notes after them.", "values": {"refractive_index_at_long_wavelengths": 2.95, "electronic_permittivity": 8.69, "refractive_index_at_589_nm": 3.48, "refractive_index_at_589_nm_by_polarisation": {"along a": 3.41, "along b": 3.52, "along c": 3.51}, "birefringence_at_long_wavelengths": 0.03, "birefringence_at_589_nm": 0.114, "abbe_number": null, "onset_of_direct_absorption_at_1_per_μm_eV": 1.93, "onset_above_band_gap_eV": 0.37, "onset_of_direct_absorption_at_10_per_μm_eV": 2.66, "direct_absorption_at_589_nm_per_μm": 3.1, "efficiency_of_an_ideal_solar_cell_0.5_μm_thick_by_direct_absorption_percent": 19.4}, "structure": {"cell": {"a": 4.108, "b": 15.558, "c": 7.16}, "sites": [["Ca", "4a", 0, 0.0335, 0], ["Ca", "4a", 0, 0.2079, 0.3452], ["Zn", "4a", 0, 0.4044, 0.1561], ["As", "4a", 0, 0.4347, 0.7932], ["P", "4a", 0, 0.169, 0.7381]], "relaxed_in": "r²SCAN", "starting_structure": "a calculated one from the Open Quantum Materials Database"}, "ground_state": {"method": "r²SCAN", "program": "dft", "energy_above_hull_meV_per_atom": 0, "magnetic_order": "none"}, "notes_on_the_results": {"notes": ["Every transition is moved up by 0.34 eV, which makes the least direct gap 1.78 eV, as in HSE06. The band gap in HSE06 is 1.56 eV, and without phonons nothing is absorbed between the two.", "The transition across r²SCAN's least direct gap, at Γ, is weak: its Kane energy 2|p|²/m is 0.20 eV, as a mean over polarisations (0.60 along a, 0.00 along b and 0.00 along c). The first transition at that point whose mean Kane energy is 1 eV or more lies 0.12 eV higher.", "The polarisations' onsets lie close together: their spread, from where one reaches 1 per μm to where all do, is 0.06 eV.", "Up to 9 eV, the mean ε₂, smoothed, has a peak of 15 at 3.6 eV.", "Light of 589 nm lies above the direct gap, so the index there is the real part of a complex one, which we haven't tested and which can change fast with the wavelength. The mean index rises by 0.3156 from 656 to 486 nm, for an Abbe number of 7.9, which doesn't count, since the crystal absorbs at or near those wavelengths.", "Sunlight (AM1.5G) offers 26.9 mA/cm² above the band gap of 1.56 eV, of which a film 500 nm thick on a mirror, with no reflection at its front, absorbs 16.8 by direct transitions. With only the radiative loss of a perfect absorber with that gap, a film's efficiency would be 19.4%."]}, "run_times": {"this_property": ["HSE06 single point with band energies (10 atoms, 80 k-points, bands at 1 k-point): 36 s on 16 vCPUs (AMD EPYC).", "r²SCAN single point with independent-particle optics, 2 runs (10 atoms, 80 k-points): 29 s (1 k-point for the optics, 36 empty bands) and 4.2 min (63 empty bands) on 4 vCPUs (AMD EPYC).", "Together these used 28 vCPU-minutes."]}}